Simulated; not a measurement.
{"formula": "Ba8Rh2Au3", "space_group": "C2/m", "property": "orbital make-up of the electronic states", "method": {"name": "r²SCAN, with Löwdin's projections of the states", "program": "our DFT code", "known_error": "In our tests on 61 crystals, our DFT code and VASP agreed within 0.05 eV on a centre and 1 point on a share nine times in ten, but another choice of orbitals often changes a share by 10 to 60% of itself, and typically moves a centre by 0.1 eV, or by 0.3 for an early metal's d and 0.7 for a metal's p."}, "notes": ["Our DFT code projects the states on free atoms' orbitals, made orthogonal by Löwdin's method, and our own script averages over energy, so counts and shares are approximate.", "The values leave out spin–orbit coupling."], "caution": "Some of these results are doubtful; see the notes after them.", "values": {"filled_shells": null, "shares_at_the_fermi_level_percent": null}, "structure": {"cell": {"a": 16.061, "b": 9.229, "c": 7.892, "beta": 108.74}, "sites": [["Ba", "4i", 0.127, 0, 0.7372], ["Ba", "4i", 0.366, 0, 0.2773], ["Ba", "8j", 0.1367, 0.2433, 0.271], ["Rh", "4i", 0.2523, 0, 0.5005], ["Au", "2a", 0, 0, 0], ["Au", "4h", 0, 0.2505, 0.5]], "relaxed_in": "r²SCAN", "starting_structure": "a calculated one from the Alexandria database"}, "ground_state": {"method": "r²SCAN", "program": "our DFT code", "energy_above_hull_meV_per_atom": 29, "magnetic_order": "ferromagnetic", "kind_of_order_is_decided_in_this_method": false}, "notes_on_the_results": {"notes": ["A run for this analysis departs from the ground state's: a moment differs by 0.40 μB. So one of the two isn't converged, or they are in different states. For that reason its figures, which follow, don't count as the crystal's values. Filled states per atom, of the shells that this analysis covers, with their centre, and in brackets their mean energies around the 10% and the 90% mark: Ba 5p, 6.0 electrons at −14.11 eV (−14.39 to −13.83); Rh 4d, 9.1 electrons at −1.58 eV (−1.82 to −1.31); Au 5d, 9.9 electrons at −4.76 eV (−4.96 to −4.45). Energies are from the Fermi level, and states are counted down to −12 eV, or −17 for Ba 5p. A shell may have gaps between its marks, and a little weight in a distant band can pull either one far out.", "A run for this analysis departs from the ground state's: a moment differs by 0.40 μB. So one of the two isn't converged, or they are in different states. For that reason its figures, which follow, don't count as the crystal's values. States at the Fermi level, per eV and per atom of each element: Ba 5d 0.622, Rh 4d 0.109 and Au 5d 0.014. So the states there are 65% Ba 5d, 3% Rh 4d, 1% Au 5d and 32% in other orbitals. The d shell of Ba is wide enough to take in part of its neighbours' states, so its share can be too high. All the states, of both spins, per eV and atom: 0.590 at the Fermi level. Below it they average 0.579 over 0.3 eV and 0.821 over 1.5 eV, and above it 0.670 and 1.012. Within 1.5 eV of the Fermi level, and averaged over about 0.1 eV, that density is highest (3.01) at the lower end of that range. It is lowest (0.30) at −0.95 eV.", "The remaining notes are on the crystal's structure and ground state.", "The magnetic order is undecided, since no order with opposed spins was tried. DFT often gives a metal weak moments that the real one lacks, so this one's may not be real."]}, "run_times": {"this_property": ["Our DFT code, r²SCAN single point with density of states, 4 runs (13 atoms, 9×9×9 k-mesh for the density of states, spin-polarised): from 4.5 min (5×5×5 k-mesh) to 6.8 min (7×7×7 k-mesh) on 16 vCPUs (Intel Xeon), summing to 23 min.", "Of these, the runs added for the analysis of the shells (methods run: r²SCAN) used 3.0 vCPU-hours.", "Of these, the runs added for the analysis of the Fermi level (methods run: r²SCAN) used 3.0 vCPU-hours.", "A calculation may also rest on runs that weren't added for it."]}}